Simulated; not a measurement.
{"formula": "GeV4Se4S4", "space_group": "F-43m", "property": "phonon spectrum", "method": {"name": "harmonic phonons by finite displacements in r²SCAN", "program": "Our DFT code for the forces and phonopy 4.13 for the interpolation, with our own scripts for the force constants and sums", "known_error": "In our tests of r²SCAN, 11 of 136 crystals with a measured structure had an imaginary mode, and in 7 crystals whose lowest mode was at 20i to 73i cm⁻¹, VASP's lay within 9 cm⁻¹ of it."}, "notes": ["The force constants are from frozen waves at 4 distinct wavevectors, on a superlattice that is at least 14 Å across.", "Its magnetic state has less symmetry than its space group, as has any distortion that comes with it, which can split modes, and where it makes two kinds of one named point, the softer is listed.", "The electrons are smeared by 0.15 eV, which weakens any anomaly that comes from the Fermi surface.", "The zone's boundary is listed only where a wave doubles the cell.", "The k-points can move a metal's low modes far: in our tests a denser mesh raised one by half in one metal, and made a large imaginary one real in another.", "The dispersion's lines are in the reciprocal axes of the conventional cell, and run from Γ up to the wave that doubles the primitive cell. A point with * is interpolated, which is least sure for the lowest branches, and can make a real mode imaginary. The moments make some equivalent directions unlike. Each line is only one of those, and its indices don't say which.", "A negative frequency is an imaginary one.", "The remaining notes are on the crystal's structure and ground state.", "Without a U, r²SCAN can turn an insulating sulfide or selenide with moments into a metal, as r²SCAN did GaV₄S₈ in our tests, though most such metals had no gap in HSE06 either.", "r²SCAN can give a metal moments that are too large, or that the real one lacks, and can choose the wrong order."], "caution": "Some of these results are doubtful; see the notes after them.", "values": {"has_imaginary_modes": true, "most_imaginary_frequency_cm-1": -140, "most_imaginary_at": "X", "highest_frequency_cm-1": 328, "optical_frequencies_at_gamma_cm-1": [-129, 71, 71, 88, 95, 95, 122, 124, 124, 139, 161, 178, 187, 187, 196, 197, 206, 207, 207, 208, 241, 242, 242, 256, 259, 263, 264, 264, 270, 272, 272, 290, 300, 302, 302, 311], "frequencies_at_zone_boundary_cm-1": {"X": [-140, -56, -56, 49, 77, 77, 96, 100, 100, 104, 133, 133, 139, 144, 168, 170, 178, 180, 180, 207, 220, 223, 223, 232, 237, 241, 241, 244, 246, 249, 259, 259, 282, 282, 300, 300, 300, 313, 322], "L": [-133, 35, 47, 62, 68, 88, 88, 94, 113, 118, 134, 138, 142, 148, 168, 171, 178, 184, 189, 194, 211, 213, 224, 229, 235, 238, 242, 248, 250, 253, 271, 275, 275, 280, 294, 297, 302, 306, 328]}, "dispersion_cm-1": {"(ζ, 0, 0)": {"ζ = 0": [-129, 0, 0, 0, 71, 71, 88, 95, 95, 122, 124, 124, 139, 161, 178, 187, 187, 196, 197, 206, 207, 207, 208, 241, 242, 242, 256, 259, 263, 264, 264, 270, 272, 272, 290, 300, 302, 302, 311], "ζ = 1/2*": [-135, -37, -37, 67, 73, 73, 93, 94, 94, 105, 130, 130, 141, 160, 177, 178, 184, 184, 186, 206, 213, 213, 213, 220, 241, 243, 243, 253, 254, 263, 263, 266, 277, 277, 300, 301, 301, 306, 319], "ζ = 1": [-140, -56, -56, 49, 77, 77, 96, 100, 100, 104, 133, 133, 139, 144, 168, 170, 178, 180, 180, 207, 220, 223, 223, 232, 237, 241, 241, 244, 246, 249, 259, 259, 282, 282, 300, 300, 300, 313, 322]}, "(ζ, ζ, 0)": {"ζ = 0": [-129, 0, 0, 0, 71, 71, 88, 95, 95, 122, 124, 124, 139, 161, 178, 187, 187, 196, 197, 206, 207, 207, 208, 241, 242, 242, 256, 259, 263, 264, 264, 270, 272, 272, 290, 300, 302, 302, 311], "ζ = 5/12*": [-131, -12, 42, 52, 81, 88, 92, 93, 97, 114, 120, 132, 145, 155, 174, 177, 183, 187, 191, 197, 206, 214, 218, 223, 238, 242, 243, 249, 253, 256, 268, 274, 275, 279, 298, 298, 300, 309, 321], "ζ = 1/2*": [-131, -27, 47, 61, 83, 90, 94, 96, 101, 110, 119, 134, 145, 151, 164, 173, 182, 184, 191, 196, 206, 215, 220, 227, 237, 240, 242, 246, 251, 254, 267, 273, 275, 280, 297, 298, 302, 310, 323], "ζ = 1": [-124, -51, 60, 80, 82, 85, 86, 98, 107, 126, 131, 132, 134, 138, 143, 161, 175, 183, 191, 200, 205, 220, 226, 228, 232, 239, 240, 241, 250, 253, 257, 259, 286, 287, 297, 299, 308, 311, 317]}, "(ζ, ζ, ζ)": {"ζ = 0": [-129, 0, 0, 0, 71, 71, 88, 95, 95, 122, 124, 124, 139, 161, 178, 187, 187, 196, 197, 206, 207, 207, 208, 241, 242, 242, 256, 259, 263, 264, 264, 270, 272, 272, 290, 300, 302, 302, 311], "ζ = 1/4*": [-131, 27, 33, 49, 67, 87, 88, 94, 94, 120, 125, 129, 142, 156, 178, 182, 186, 192, 195, 205, 210, 211, 215, 217, 239, 244, 245, 252, 255, 261, 268, 272, 274, 282, 293, 298, 301, 307, 319], "ζ = 1/2": [-133, 35, 47, 62, 68, 88, 88, 94, 113, 118, 134, 138, 142, 148, 168, 171, 178, 184, 189, 194, 211, 213, 224, 229, 235, 238, 242, 248, 250, 253, 271, 275, 275, 280, 294, 297, 302, 306, 328]}}, "density_of_states": {"bin_width_cm-1": 20, "percent_of_modes": [0, 1, 2, 4, 9, 5, 6, 5, 5, 8, 7, 8, 11, 8, 7, 6, 2], "percent_imaginary": 4.9}, "mean_frequency_cm-1": null, "zero_point_energy_meV_per_atom": null, "vibrational_entropy_J_per_K_mol_atoms": null, "isochoric_heat_capacity_J_per_K_mol_atoms": null}, "structure": {"cell": {"a": 10.05}, "sites": [["Ge", "4a", 0, 0, 0], ["V", "16e", 0.3866, 0.3866, 0.3866], ["Se", "16e", 0.6295, 0.6295, 0.6295], ["S", "16e", 0.1368, 0.1368, 0.1368]], "relaxed_in": "r²SCAN", "starting_structure": "a calculated one from the Open Quantum Materials Database"}, "ground_state": {"method": "r²SCAN", "program": "our DFT code", "energy_above_hull_meV_per_atom": 74, "magnetic_order": "ferromagnetic"}, "notes_on_the_results": {"notes": ["The imaginary modes weren't calculated again with more k-points, although too few can make one where the bands are steep.", "There are imaginary modes at 4 of the 4 wavevectors that were calculated. The lowest calculated mode is 140i cm⁻¹ at X. It has 86% of its kinetic energy on V and 13% on Se, and moves the atoms mostly across the wavevector. V moves furthest. So in r²SCAN the crystal would distort at 0 K, but that functional can invent such a mode in a magnetic metal. In our test it gave a stable ferromagnet (hcp Co) a mode of about 250i cm⁻¹ in two codes, where PBEsol has a real one at 266 cm⁻¹.", "The sums over the modes don't count as values, since they need every mode to be real. With every imaginary mode, which is 4.9% of all, taken as a real one of the same size, the sums over the zone give a mean frequency of 191 cm⁻¹, a zero-point energy of 35.5 meV per atom, and at 298 K an entropy of 31.2 and a heat capacity of 23.0 J/(K·mol of atoms).", "The forces are those of its calculated ferromagnetic order at 0 K.", "The remaining notes are on the crystal's structure and ground state.", "A distortion to a lower symmetry strains the crystal by up to 0.8% and shifts atoms by up to 0.06 Å, which is averaged out in the structure that is given."]}, "run_times": {"this_property": ["Our DFT code, r²SCAN single point (13 atoms, 6×6×6 k-mesh, spin-polarised): 72 s on 4 vCPUs (Intel Xeon).", "Our DFT code, r²SCAN single point, 54 runs (spin-polarised): from 27 s (13 atoms, 6×6×6 k-mesh) to 9.0 min (26 atoms, 108 k-points) on 16 vCPUs, summing to 2.5 h.", "phonopy, phonon spectrum and thermal properties from given force constants (13 atoms): 2 s on 4 vCPUs (AMD EPYC).", "phonopy, phonon density of states from given force constants (13 atoms): 2 s on 4 vCPUs (AMD EPYC).", "phonopy, phonon dispersion from given force constants (13 atoms): 2 s on 4 vCPUs (AMD EPYC).", "Together these used 41 vCPU-hours."]}}